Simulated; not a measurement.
{"formula": "Na3LiZnTeO6", "space_group": "C2", "property": "spin–orbit splittings at the band edges", "method": {"name": "r²SCAN with spin–orbit coupling", "program": "dft", "known_error": "In our tests on 11 semiconductors with no atom heavier than tellurium, r²SCAN's split-off energies were typically 5% under the measured ones (in Carrier and Wei, arXiv:cond-mat/0403409), while its gaps are usually too narrow, and its spin splittings have had only one test against measurement (Sakano et al., arXiv:1205.3005)."}, "notes": ["The bands, and so the gap, were made self-consistent with spin–orbit coupling, with no atom moved.", "Coordinates of k are in the reciprocal axes of the conventional cell.", "The remaining notes are on the crystal's structure and ground state.", "The gap in r²SCAN is typically 20 to 30% too narrow, by our tests."], "structure": {"cell": {"a": 5.335, "b": 9.2, "c": 5.606, "beta": 108.7}, "sites": [["Na", "2a", 0, 0, 0], ["Na", "2a", 0, 0.3184, 0], ["Na", "2a", 0, 0.6713, 0], ["Li", "2b", 0, 0.1623, 0.5], ["Zn", "2b", 0, 0.8309, 0.5], ["Te", "2b", 0, 0.4961, 0.5], ["O", "4c", 0.2149, 0.6501, 0.706], ["O", "4c", 0.2253, 0.3463, 0.7072], ["O", "4c", 0.2331, 0.4929, 0.2955]], "relaxed_in": "r²SCAN", "starting_structure": "a calculated one from the Open Quantum Materials Database"}, "values": {"r²SCAN_gap_without_the_coupling_eV": 3.13, "r²SCAN_gap_with_the_coupling_eV": 3.13, "valence_top_at": "near k = (0.28, 1, −0.21)", "conduction_bottom_at": "Γ", "valence_spin_splitting_meV": 7, "conduction_spin_splitting_meV": 0, "conduction_spin_splitting_coefficient_α_eV_Å": "under 0.05"}, "ground_state": {"method": "r²SCAN", "program": "dft", "energy_above_hull_meV_per_atom": 0, "magnetic_order": "none"}, "notes_on_the_results": {"notes": ["Without the coupling, neither edge is a threefold level that lies clear of the other bands, so no split-off energy is given.", "Spins at the valence edge: the band's two branches lie 7.1 meV apart. The edge is a valley away from the k-points at which time reversal makes them meet, so it has no linear coefficient. Of such points the band comes nearest to the edge at the zone-boundary point k = (0, 0, 0.5), 19 meV lower, near which its branches part by 2αk, with α of 0.08 eV Å roughly along [0 0 1] and next to nothing across it.", "Spins at the conduction edge: the band's two branches lie within 1 meV of each other. Near Γ they have no splitting that is linear in k, or one with a coefficient under 0.05 eV Å."]}, "run_times": {"this_property": ["r²SCAN+SOC single point with band energies (12 atoms, 84 k-points, with a search for the band edges over many further k-points): 41 s on 16 vCPUs (Intel Xeon)."]}}